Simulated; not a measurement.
{"formula": "CaGa4O7", "space_group": "Pmn2_1", "property": "Raman spectrum", "method": {"name": "harmonic modes at Γ, from force constants, Born charges and Raman tensors by perturbation theory in r²SCAN, with Placzek's formula for a powder's areas at 532 nm and 300 K, off resonance", "program": "The DFT code, with our own scripts for the modes, their symmetries and their areas", "known_error": "In our tests on 40 insulators, half of 110 measured Raman lines were met within 1.4%, and nine in ten within 7%; the line of largest area was the one that is measured strongest in 8 of 10 crystals (whose spectra we took from memory), and no efficiency was set against a measured one."}, "notes": ["Strongest means of largest area. Widths aren't calculated, and a narrow line may stand taller.", "Only a few kinds of bond are examined in naming a mode's motion, so it may also stretch others.", "Stability away from Γ wasn't calculated.", "The remaining notes are on the crystal's structure and ground state.", "The gap in r²SCAN is typically 20 to 30% too narrow, by our tests."], "caution": "Some of these results are doubtful; see the notes after them.", "structure": {"cell": {"a": 13.138, "b": 5.233, "c": 4.945}, "sites": [["Ca", "2a", 0, 0.057, 0], ["Ga", "4b", 0.1176, 0.6608, 0.462], ["Ga", "4b", 0.2483, 0.1752, 0.4467], ["O", "2a", 0, 0.802, 0.3426], ["O", "4b", 0.124, 0.7597, 0.8193], ["O", "4b", 0.129, 0.3279, 0.3617], ["O", "4b", 0.23, 0.8387, 0.3195]], "relaxed_in": "r²SCAN", "starting_structure": "a calculated one from the Alexandria database"}, "values": {"lines_allowed_by_symmetry": 69, "strongest_line_cm-1": 200, "strongest_line_percent_of_area": 15, "strongest_line_efficiency_1e-9_per_cm_per_sr": 49, "total_efficiency_1e-9_per_cm_per_sr": 330, "lines": [{"frequency_cm-1": 34, "symmetry": "B1", "area_percent_of_strongest": null, "kinetic_energy_and_motion": "Ga 65%, O 24%"}, {"frequency_cm-1": 52, "symmetry": "A2", "area_percent_of_strongest": 8, "kinetic_energy_and_motion": "Ga 70%, O 29%"}, {"frequency_cm-1": 62, "symmetry": "B2", "area_percent_of_strongest": 12, "kinetic_energy_and_motion": "Ca 80%"}, {"frequency_cm-1": 71, "symmetry": "A1", "area_percent_of_strongest": 42, "kinetic_energy_and_motion": "Ca 86%"}, {"frequency_cm-1": 96, "symmetry": "A1", "area_percent_of_strongest": 13, "kinetic_energy_and_motion": "Ga 59%, O 25%, Ca 16%"}, {"frequency_cm-1": 98, "symmetry": "B2", "area_percent_of_strongest": 4, "kinetic_energy_and_motion": "Ga 55%, O 25%, Ca 20%"}, {"frequency_cm-1": 103, "symmetry": "A2", "area_percent_of_strongest": 17, "kinetic_energy_and_motion": "Ga 53%, O 33%"}, {"frequency_cm-1": 122, "symmetry": "B1", "area_percent_of_strongest": 2, "kinetic_energy_and_motion": "Ca 56%, Ga 25%, O 19%"}, {"frequency_cm-1": 126, "symmetry": "B2", "area_percent_of_strongest": "<1", "kinetic_energy_and_motion": "Ga 52%, O 38%"}, {"frequency_cm-1": 127, "symmetry": "A2", "area_percent_of_strongest": "<1", "kinetic_energy_and_motion": "Ga 62%, O 35%"}, {"frequency_cm-1": 143, "symmetry": "B1", "area_percent_of_strongest": 11, "kinetic_energy_and_motion": "Ga 71%, O 22%"}, {"frequency_cm-1": 146, "symmetry": "A1", "area_percent_of_strongest": 7, "kinetic_energy_and_motion": "Ga 61%, O 37%"}, {"frequency_cm-1": 149, "symmetry": "A2", "area_percent_of_strongest": 2, "kinetic_energy_and_motion": "Ga 56%, O 24%, Ca 20%"}, {"frequency_cm-1": 151, "symmetry": "A1", "area_percent_of_strongest": 11, "kinetic_energy_and_motion": "O 52%, Ga 26%, Ca 22%"}, {"frequency_cm-1": 164, "symmetry": "A2", "area_percent_of_strongest": "<1", "kinetic_energy_and_motion": "Ga 60%, Ca 24%, O 16%"}, {"frequency_cm-1": 169, "symmetry": "B2", "area_percent_of_strongest": 1, "kinetic_energy_and_motion": "O 81%, Ga 16%"}, {"frequency_cm-1": 173, "symmetry": "B1", "area_percent_of_strongest": 13, "kinetic_energy_and_motion": "O 73%, Ga 24%"}, {"frequency_cm-1": 193, "symmetry": "B2", "area_percent_of_strongest": "<1", "kinetic_energy_and_motion": "Ga 42%, O 36%, Ca 22%"}, {"frequency_cm-1": 198, "symmetry": "A2", "area_percent_of_strongest": 6, "kinetic_energy_and_motion": "O 70%, Ga 20%"}, {"frequency_cm-1": 200, "symmetry": "A1", "area_percent_of_strongest": 100, "kinetic_energy_and_motion": "O 47%, Ga 43%"}, {"frequency_cm-1": 205, "symmetry": "A1", "area_percent_of_strongest": 9, "kinetic_energy_and_motion": "O 52%, Ga 48%"}, {"frequency_cm-1": 212, "symmetry": "B1", "area_percent_of_strongest": 6, "kinetic_energy_and_motion": "Ga 72%, O 27%"}, {"frequency_cm-1": 218, "symmetry": "B2", "area_percent_of_strongest": 3, "kinetic_energy_and_motion": "O 44%, Ga 44%"}, {"frequency_cm-1": 219, "symmetry": "A2", "area_percent_of_strongest": "<1", "kinetic_energy_and_motion": "Ga 81%"}, {"frequency_cm-1": 221, "symmetry": "A1", "area_percent_of_strongest": 53, "kinetic_energy_and_motion": "O 50%, Ga 38%"}, {"frequency_cm-1": 227, "symmetry": "A2", "area_percent_of_strongest": "<1", "kinetic_energy_and_motion": "O 46%, Ga 33%, Ca 21%"}, {"frequency_cm-1": 246, "symmetry": "B1", "area_percent_of_strongest": 3, "kinetic_energy_and_motion": "O 83%"}, {"frequency_cm-1": 247, "symmetry": "A1", "area_percent_of_strongest": 7, "kinetic_energy_and_motion": "O 53%, Ga 46%"}, {"frequency_cm-1": 254, "symmetry": "B2", "area_percent_of_strongest": 3, "kinetic_energy_and_motion": "O 60%, Ga 27%"}, {"frequency_cm-1": 257, "symmetry": "B1", "area_percent_of_strongest": "<1", "kinetic_energy_and_motion": "Ga 73%, O 20%"}, {"frequency_cm-1": 267, "symmetry": "A1", "area_percent_of_strongest": 51, "kinetic_energy_and_motion": "O 46%, Ga 35%, Ca 19%"}, {"frequency_cm-1": 270, "symmetry": "B2", "area_percent_of_strongest": 3, "kinetic_energy_and_motion": "Ga 57%, O 43%"}, {"frequency_cm-1": 273, "symmetry": "B1", "area_percent_of_strongest": 1, "kinetic_energy_and_motion": "Ga 61%, O 39%"}, {"frequency_cm-1": 286, "symmetry": "B2", "area_percent_of_strongest": 2, "kinetic_energy_and_motion": "O 65%, Ga 34%"}, {"frequency_cm-1": 294, "symmetry": "A2", "area_percent_of_strongest": 2, "kinetic_energy_and_motion": "O 50%, Ga 49%"}, {"frequency_cm-1": 315, "symmetry": "A2", "area_percent_of_strongest": "<1", "kinetic_energy_and_motion": "O 74%, Ga 26%"}, {"frequency_cm-1": 315, "symmetry": "A1", "area_percent_of_strongest": 68, "kinetic_energy_and_motion": "O 56%, Ga 43%"}, {"frequency_cm-1": 321, "symmetry": "B2", "area_percent_of_strongest": "<1", "kinetic_energy_and_motion": "Ga 64%, Ca 25%"}, {"frequency_cm-1": 344, "symmetry": "A1", "area_percent_of_strongest": 26, "kinetic_energy_and_motion": "O 42%, Ga 42%, Ca 16%"}, {"frequency_cm-1": 369, "symmetry": "B1", "area_percent_of_strongest": "<1", "kinetic_energy_and_motion": "O 56%, Ga 43%"}, {"frequency_cm-1": 378, "symmetry": "B2", "area_percent_of_strongest": "<1", "kinetic_energy_and_motion": "O 55%, Ga 44%"}, {"frequency_cm-1": 497, "symmetry": "B1", "area_percent_of_strongest": 3, "kinetic_energy_and_motion": "O 83%, Ga 17%; stretches Ga–O"}, {"frequency_cm-1": 508, "symmetry": "B2", "area_percent_of_strongest": "<1", "kinetic_energy_and_motion": "O 81%, Ga 19%; stretches Ga–O"}, {"frequency_cm-1": 516, "symmetry": "B1", "area_percent_of_strongest": 12, "kinetic_energy_and_motion": "O 74%, Ga 26%; stretches Ga–O"}, {"frequency_cm-1": 520, "symmetry": "A2", "area_percent_of_strongest": "<1", "kinetic_energy_and_motion": "O 68%, Ga 32%; stretches Ga–O"}, {"frequency_cm-1": 523, "symmetry": "A1", "area_percent_of_strongest": 72, "kinetic_energy_and_motion": "O 88%; stretches Ga–O"}, {"frequency_cm-1": 524, "symmetry": "A2", "area_percent_of_strongest": "<1", "kinetic_energy_and_motion": "O 87%; stretches Ga–O"}, {"frequency_cm-1": 532, "symmetry": "A1", "area_percent_of_strongest": 55, "kinetic_energy_and_motion": "O 67%, Ga 33%; stretches Ga–O"}, {"frequency_cm-1": 554, "symmetry": "B2", "area_percent_of_strongest": 6, "kinetic_energy_and_motion": "O 82%, Ga 18%; stretches Ga–O"}, {"frequency_cm-1": 585, "symmetry": "B1", "area_percent_of_strongest": "<1", "kinetic_energy_and_motion": "O 88%; stretches Ga–O"}, {"frequency_cm-1": 596, "symmetry": "B2", "area_percent_of_strongest": 5, "kinetic_energy_and_motion": "O 89%; stretches Ga–O"}, {"frequency_cm-1": 599, "symmetry": "A1", "area_percent_of_strongest": 19, "kinetic_energy_and_motion": "O 88%; stretches Ga–O"}, {"frequency_cm-1": 608, "symmetry": "A2", "area_percent_of_strongest": "<1", "kinetic_energy_and_motion": "O 89%; stretches Ga–O"}, {"frequency_cm-1": 612, "symmetry": "A1", "area_percent_of_strongest": 3, "kinetic_energy_and_motion": "O 89%; stretches Ga–O"}, {"frequency_cm-1": 615, "symmetry": "B2", "area_percent_of_strongest": "<1", "kinetic_energy_and_motion": "O 87%; stretches Ga–O"}, {"frequency_cm-1": 619, "symmetry": "A2", "area_percent_of_strongest": "<1", "kinetic_energy_and_motion": "O 93%; stretches Ga–O"}, {"frequency_cm-1": 632, "symmetry": "A1", "area_percent_of_strongest": 8, "kinetic_energy_and_motion": "O 90%; stretches Ga–O"}, {"frequency_cm-1": 661, "symmetry": "B1", "area_percent_of_strongest": "<1", "kinetic_energy_and_motion": "O 94%; stretches Ga–O"}, {"frequency_cm-1": 670, "symmetry": "B2", "area_percent_of_strongest": "<1", "kinetic_energy_and_motion": "O 93%; stretches Ga–O"}, {"frequency_cm-1": 705, "symmetry": "B1", "area_percent_of_strongest": "<1", "kinetic_energy_and_motion": "O 90%; stretches Ga–O"}, {"frequency_cm-1": 714, "symmetry": "A2", "area_percent_of_strongest": "<1", "kinetic_energy_and_motion": "O 89%; stretches Ga–O"}, {"frequency_cm-1": 720, "symmetry": "A1", "area_percent_of_strongest": 1, "kinetic_energy_and_motion": "O 89%; stretches Ga–O"}, {"frequency_cm-1": 734, "symmetry": "B2", "area_percent_of_strongest": "<1", "kinetic_energy_and_motion": "O 94%; stretches Ga–O"}, {"frequency_cm-1": 739, "symmetry": "B1", "area_percent_of_strongest": "<1", "kinetic_energy_and_motion": "O 92%; stretches Ga–O"}, {"frequency_cm-1": 750, "symmetry": "A2", "area_percent_of_strongest": 1, "kinetic_energy_and_motion": "O 96%; stretches Ga–O"}, {"frequency_cm-1": 755, "symmetry": "A1", "area_percent_of_strongest": 5, "kinetic_energy_and_motion": "O 96%; stretches Ga–O"}, {"frequency_cm-1": 777, "symmetry": "B1", "area_percent_of_strongest": "<1", "kinetic_energy_and_motion": "O 91%; stretches Ga–O"}, {"frequency_cm-1": 785, "symmetry": "A2", "area_percent_of_strongest": 2, "kinetic_energy_and_motion": "O 88%; stretches Ga–O"}, {"frequency_cm-1": 788, "symmetry": "B2", "area_percent_of_strongest": 1, "kinetic_energy_and_motion": "O 85%; stretches Ga–O"}], "optical_modes_by_where_symmetry_allows_them": {"Raman": "17A2", "Raman and infrared": "18A1 + 16B1 + 18B2"}, "mean_electronic_permittivity": 3.09}, "ground_state": {"method": "r²SCAN", "program": "dft", "energy_above_hull_meV_per_atom": 109, "magnetic_order": "none"}, "notes_on_the_results": {"notes": ["Its lines under 50 cm⁻¹ aren't counted among the strongest, in the shares or in the efficiencies. They lie close to the laser's own line, and their areas go nearly as the inverse square of an unsure frequency. As calculated, and in percent of the strongest line above 50 cm⁻¹, the area is 5 at 34 cm⁻¹.", "The line at 523 cm⁻¹ is 72% as strong as the strongest, so the calculation's error could make them change places.", "In the vibration at 200 cm⁻¹, with the largest move of an atom taken as 0.1 Å, the first-order changes of length include 0.00 to +0.02 Å for Ga–O (1.81 to 1.89 Å long, and changing most at 1.89) and +0.02 to +0.10 Å for Ca–O (2.16 to 2.42 Å long, and changing most at 2.42).", "For the three strongest lines above 50 cm⁻¹, the sites with at least 15% of the kinetic energy are: O2 (31%), Ga1 (22%) and Ga2 (20%) in the A1 line at 200 cm⁻¹; O2 (64%) in the A1 line at 523 cm⁻¹; Ga2 (32%), O2 (27%) and O4 (17%) in the A1 line at 315 cm⁻¹. An element's sites are numbered in the structure's order.", "Polar modes are given at their transverse frequencies, with only the Raman area that is scattered within about 15 cm⁻¹ of those. Their longitudinal and oblique waves scatter at other frequencies, up to 803 cm⁻¹, and are left out of the lines, the total and the shares.", "The remaining notes are on the crystal's structure and ground state.", "The crystal lies 109 meV per atom above another structure of this formula, a measured one (COD 2002230) in space group C2/c."]}, "run_times": {"this_property": ["r²SCAN DFPT Γ-point phonons, permittivity and Born charges with their ground state (24 atoms, 32 k-points, further k-points of its own for the field's response): 2.2 min on 16 vCPUs (Intel Xeon).", "r²SCAN DFPT Raman tensors and χ⁽²⁾ with their ground state (24 atoms, 24 k-points, 50-point k-mesh for the density and further k-points of its own for the field's response): 96 s on 16 vCPUs (AMD EPYC).", "Together these used 61 vCPU-minutes."]}}